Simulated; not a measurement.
{"formula": "FeVO4", "space_group": "P-1", "property": "electric field gradients and quadrupole couplings", "method": {"name": "r²SCAN+U+rVV10 (U = 2.5 eV on Fe and 1 eV on V)", "program": "dft", "known_error": "In our tests on 74 crystals, none a known magnet or with a U, 83 quadrupole couplings lay typically 10% from the measured ones, but small ones can be far off, and in four salts with nearly degenerate d orbitals Fe's Mössbauer splittings were mostly 1.6 to 3 times too large."}, "notes": ["The gradients are for atoms at rest. Vzz is the tensor's principal value of largest size. A coupling is the size of eQVzz/h, for the isotope's tabulated quadrupole moment Q (Stone, IAEA, INDC(NDS)-0833, 2021). A site's number counts its element's sites in the structure's order.", "The gradients are those of the magnetic state, whose order, uneven filling of the orbitals or slight distortion can give a site a gradient or an asymmetry that the structure's symmetry forbids. Where it makes a site's atoms differ, the largest is given. An NQR line leaves out the hyperfine field of that order, which would split it.", "The remaining notes are on the crystal's structure and ground state.", "In our tests on oxides, the gap in r²SCAN with a U missed measured ones by 0.5 eV on average, and was about as often too wide as too narrow.", "r²SCAN+U+rVV10 can choose the wrong magnetic order, or give one to a crystal that really has none."], "caution": "The crystal's structure or ground state is in some doubt; see the notes after the results.", "values": {"sites": {"Fe": {"Vzz_1e21_V_per_m2": 2.0, "asymmetry": 0.37}, "V": {"Vzz_1e21_V_per_m2": -2.33, "asymmetry": 0.47, "Vzz_axis": "towards a neighbouring O", "isotope": "51V", "quadrupole_coupling_size_MHz": 2.93, "highest_NQR_line_MHz": 0.614}, "O1": {"Vzz_1e21_V_per_m2": -3.55, "asymmetry": 0.67, "isotope": "17O", "quadrupole_coupling_size_MHz": 2.19, "highest_NQR_line_MHz": 0.614}, "O2": {"Vzz_1e21_V_per_m2": 3.69, "asymmetry": 0.65, "isotope": "17O", "quadrupole_coupling_size_MHz": 2.28, "highest_NQR_line_MHz": 0.64}, "O3": {"Vzz_1e21_V_per_m2": -4.92, "asymmetry": 0.45, "isotope": "17O", "quadrupole_coupling_size_MHz": 3.04, "highest_NQR_line_MHz": 0.88}, "O4": {"Vzz_1e21_V_per_m2": 3.25, "asymmetry": 0.22, "isotope": "17O", "quadrupole_coupling_size_MHz": 2.01, "highest_NQR_line_MHz": 0.598}}}, "structure": {"cell": {"a": 4.884, "b": 5.132, "c": 5.929, "alpha": 89.75, "beta": 72.55, "gamma": 80.79}, "sites": [["Fe", "2i", 0.0142, 0.2467, 0.3507], ["V", "2i", 0.3624, 0.1918, 0.7758], ["O", "2i", 0.2119, 0.3873, 0.5825], ["O", "2i", 0.238, 0.9065, 0.7982], ["O", "2i", 0.256, 0.8884, 0.3458], ["O", "2i", 0.265, 0.334, 0.0499]], "relaxed_in": "r²SCAN+U+rVV10 (U = 2.5 eV on Fe and 1 eV on V)", "starting_structure": "a calculated one from the Alexandria database"}, "ground_state": {"method": "r²SCAN+U+rVV10", "program": "dft", "energy_above_hull_meV_per_atom": 6, "magnetic_order": "antiferromagnetic"}, "notes_on_the_results": {"notes": ["By Löwdin's projections, V's d orbitals hold 3.21 electrons, and dxy + dx²−y² − (dxz + dyz)/2 − dz² is −0.09, with z along the axis of Vzz. These counts move charge from anions to cations, so they compare only between sites with like neighbours, and to about 0.03 electron. A positive imbalance makes Vzz more positive, but uneven p orbitals, which aren't counted, often outweigh it.", "The remaining notes are on the crystal's structure and ground state.", "The crystal's relaxation began in space group P2_1/c with 24 atoms in the primitive cell, and didn't keep that symmetry.", "The crystal's strongest bonds, judged by their lengths, formed layers before its relaxation, and now form a three-dimensional network.", "The crystal lies 6 meV per atom above another structure of this formula, a measured one (COD 1544379) in space group Cmcm."]}, "run_times": {"this_property": ["r²SCAN+U+rVV10 single point with electric field gradients (24 atoms, 168 k-points, spin-polarised): 2.2 min on 16 vCPUs (Intel Xeon).", "r²SCAN+U+rVV10 single point (24 atoms, 168 k-points, spin-polarised): 2.0 min on 16 vCPUs (Intel Xeon).", "Together these used 67 vCPU-minutes."]}}